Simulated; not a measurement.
{"formula": "Y2Ir3Si", "space_group": "P6_3/mmc", "property": "orbital make-up of the electronic states", "method": {"name": "r²SCAN, with Löwdin's projections of the states", "program": "our DFT code", "known_error": "In our tests on 61 crystals, our DFT code and VASP agreed within 0.05 eV on a centre and 1 point on a share nine times in ten, but another choice of orbitals often changes a share by 10 to 60% of itself, and typically moves a centre by 0.1 eV, or by 0.3 for an early metal's d and 0.7 for a metal's p."}, "notes": ["Our DFT code projects the states on free atoms' orbitals, made orthogonal by Löwdin's method, and our own script averages over energy, so counts and shares are approximate.", "A shell's centre is the mean energy of the middle 80% of its filled states, over all its element's atoms, and its marks are the means around their 10% and 90% points. Its count includes its share of the bonds, so a formally empty shell has one too.", "Energies are from the Fermi level, and states are counted down to −12 eV, or −17 for Y 4d and Si 3p. A shell may have gaps between its marks, so its centre is a mean and needn't be a level. Weight in a distant band can pull a mark far out, and the centre too.", "Densities of states are of both spins, and are converged to about 5%, except beside narrow peaks and in dips. Those at the Fermi level are averaged over about 0.1 eV, so beside a steep edge they take in its tail.", "The rest of the states lies in shells that aren't named, such as most elements' outer s, or in no orbital, as between the atoms. Most metals' empty p shells aren't projected on, so their neighbours' counts and shares take in part of that weight.", "The d shell of Y is wide enough to take in part of the neighbours' states, so its weight in the filled states and at the Fermi level can be too high.", "These states are calculated without spin–orbit coupling, which would split Ir 5d."], "caution": "The crystal's structure or ground state is in some doubt; see the notes after the results.", "structure": {"cell": {"a": 5.519, "c": 7.88}, "sites": [["Y", "4f", "1/3", "2/3", 0.0625], ["Ir", "6h", 0.8323, 0.6646, 0.25], ["Si", "2a", 0, 0, 0]], "relaxed_in": "r²SCAN", "starting_structure": "a calculated one from the Alexandria database"}, "values": {"filled_shells": {"Y 4d": {"electrons_per_atom": 2.2, "centre_eV": -2.8, "lower_mark_eV": -5.9, "upper_mark_eV": -0.6}, "Ir 5d": {"electrons_per_atom": 8.0, "centre_eV": -2.92, "lower_mark_eV": -5.1, "upper_mark_eV": -0.9}, "Si 3p": {"electrons_per_atom": 2.8, "centre_eV": -4.39, "lower_mark_eV": -6.7, "upper_mark_eV": -1.0}}, "states_at_the_fermi_level_per_eV_per_atom": 0.56, "mean_states_per_eV_per_atom_in_ranges_from_the_fermi_level": {"−1.5 to 0 eV": 0.83, "−0.3 to 0 eV": 0.53, "0 to 0.3 eV": 0.47, "0 to 1.5 eV": 0.4}, "shares_at_the_fermi_level_percent": {"Ir 5d": 50, "Y 4d": 22, "Si 3p": 11, "the rest": 17}, "states_at_the_fermi_level_per_eV_per_atom_of_its_element": {"Y 4d": 0.37, "Ir 5d": 0.55, "Si 3p": 0.38}}, "ground_state": {"method": "r²SCAN", "program": "our DFT code", "energy_above_hull_meV_per_atom": 31, "magnetic_order": "none"}, "notes_on_the_results": {"notes": ["Within 1.5 eV of the Fermi level the density of states, per eV and atom and averaged over about 0.1 eV, is highest (1.20) at −1.00 eV. Within 1.5 eV of the Fermi level it is lowest (0.23) at +0.85 eV.", "The remaining notes are on the crystal's structure and ground state.", "Another structure of this formula, one from Alexandria in space group R-3m, lies 9 meV per atom below the crystal."]}, "run_times": {"this_property": ["Our DFT code, r²SCAN single point with density of states (12 atoms, 320 k-points, 1,764-point k-mesh for the density of states): 15 s on 16 vCPUs (AMD EPYC)."]}}